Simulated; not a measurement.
{"formula": "LaScGe", "space_group": "P4/nmm", "property": "a calculation that gave no result", "of": {"calculation": "magnetocrystalline anisotropy", "settings": {"functional": "r2SCAN", "self-consistent": false}}, "method": {"name": "magnetocrystalline anisotropy, for the crystal as relaxed in r²SCAN", "program": "dft"}, "notes": ["The remaining notes are on the crystal's structure and ground state.", "r²SCAN can give a metal moments that are too large, or that the real one lacks, and can choose the wrong order."], "caution": "The crystal's structure or ground state is in some doubt; see the notes after the results.", "structure": {"origin_choice": 2, "cell": {"a": 4.399, "c": 8.054}, "sites": [["La", "2c", 0.25, 0.25, 0.3582], ["Sc", "2a", 0.75, 0.25, 0], ["Ge", "2c", 0.25, 0.25, 0.7698]], "relaxed_in": "r²SCAN", "starting_structure": "a calculated one from the Alexandria database"}, "ground_state": {"method": "r²SCAN", "program": "dft", "energy_above_hull_meV_per_atom": 9, "magnetic_order": "ferromagnetic"}, "notes_on_the_results": {"notes": ["The anisotropy is not settled, since the spins' response to spin–orbit coupling could not be solved.", "The remaining notes are on the crystal's structure and ground state.", "The crystal lies 9 meV per atom above another structure of this formula, one from the Materials Project in space group I4/mmm."]}, "run_times": {"this_calculation": ["r²SCAN single point with force-theorem magnetic anisotropy, stopped by an error (6 atoms, 405 k-points, spin-polarised): 16 s on 16 vCPUs (AMD EPYC)."]}}